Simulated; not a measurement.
{"formula": "BaCaPd2Ga2", "space_group": "P-3m1", "property": "electric field gradients and quadrupole couplings", "method": {"name": "r²SCAN", "program": "our DFT code", "known_error": "In our tests on 74 crystals, 83 quadrupole couplings of various elements lay typically 10% from the measured ones, and within 25% four times in five, though small ones can be far off."}, "notes": ["The gradients are for atoms at rest. Vzz is the tensor's principal value of largest size. A coupling is the size of eQVzz/h, for the isotope's tabulated quadrupole moment Q (Stone, IAEA, INDC(NDS)-0833, 2021).", "The gradient at Pd is what is left of large parts that cancel. In our repeats of gradients over 0.3 × 10²¹ V/m² that passed our other checks, our DFT code's and VASP's sizes differed by over a quarter at 3 of 36 sites of Pd and 12 of 55 of Pt."], "caution": "Some of these results are doubtful; see the notes after them.", "values": {"sites": {"Ba": {"Vzz_1e21_V_per_m2": -12.7, "asymmetry": 0.0, "isotope": "137Ba", "quadrupole_coupling_size_MHz": 72.3, "highest_NQR_line_MHz": 36.1}, "Ca": {"Vzz_1e21_V_per_m2": -0.35, "asymmetry": 0.0, "isotope": "43Ca", "quadrupole_coupling_size_MHz": 0.349, "highest_NQR_line_MHz": 0.075}, "Pd": {"Vzz_1e21_V_per_m2": 6.86, "asymmetry": 0.0, "isotope": "105Pd", "quadrupole_coupling_size_MHz": 110, "highest_NQR_line_MHz": 32.9}, "Ga": {"Vzz_1e21_V_per_m2": 11.9, "asymmetry": 0.0, "Vzz_axis": "along c", "isotope": "69Ga", "quadrupole_coupling_size_MHz": 49.3, "highest_NQR_line_MHz": 24.6}}}, "structure": {"cell": {"a": 4.449, "c": 8.323}, "sites": [["Ba", "1a", 0, 0, 0], ["Ca", "1b", 0, 0, 0.5], ["Pd", "2d", "1/3", "2/3", 0.2944], ["Ga", "2d", "1/3", "2/3", 0.7074]], "relaxed_in": "r²SCAN", "starting_structure": "a calculated one from the Alexandria database"}, "ground_state": {"method": "r²SCAN", "program": "our DFT code", "energy_above_hull_meV_per_atom": 55, "magnetic_order": "none"}, "notes_on_the_results": {"notes": ["By Löwdin's projections, Ga's p orbital along the axis of Vzz holds 0.61 electrons, and the two across it 0.80 each on average. These counts move charge from anions to cations, so they compare only between sites with like neighbours, and to about 0.03 electron. In our tests an imbalance of under 0.2 electron followed the gradient poorly.", "At Ba, Ca and Pd, a coarser mesh of k-points may change the gradient by up to a quarter, or by 0.04 × 10²¹ V/m² where it is small."]}, "run_times": {"this_property": ["Our DFT code, r²SCAN single point with electric field gradients (6 atoms, 3,240 k-points): 13 s on 16 vCPUs (AMD EPYC).", "Our DFT code, r²SCAN single point with electric field gradients (6 atoms, 1,568 k-points): 19 s on 4 vCPUs (AMD EPYC).", "Our DFT code, r²SCAN single point (6 atoms, 726 k-points): 15 s on 4 vCPUs (AMD EPYC).", "Together these used 5.7 vCPU-minutes."]}}